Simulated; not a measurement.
{"formula": "Zr2S", "space_group": "Pnma", "property": "orbital make-up of the electronic states", "method": {"name": "r²SCAN, with Löwdin's projections of the states", "program": "our DFT code", "known_error": "In our tests on 61 crystals, our DFT code and VASP agreed within 0.05 eV on a centre and 1 point on a share nine times in ten, but another choice of orbitals often changes a share by 10 to 60% of itself, and typically moves a centre by 0.1 eV, or by 0.3 for an early metal's d and 0.7 for a metal's p."}, "notes": ["Our DFT code projects the states on free atoms' orbitals, made orthogonal by Löwdin's method, and our own script averages over energy, so counts and shares are approximate.", "A shell's centre is the mean energy of the middle 80% of its filled states, over all its element's atoms, and its marks are the means around their 10% and 90% points. Its count includes its share of the bonds, so a formally empty shell has one too.", "Energies are from the Fermi level, and states are counted down to −17 eV. A shell may have gaps between its marks, so its centre is a mean and needn't be a level. Weight in a distant band can pull a mark far out, and the centre too.", "Densities of states are of both spins, and are converged to about 5%, except beside narrow peaks and in dips. Those at the Fermi level are averaged over about 0.1 eV, so beside a steep edge they take in its tail.", "The rest of the states lies in shells that aren't named, such as most elements' outer s, or in no orbital, as between the atoms. Most metals' empty p shells aren't projected on, so their neighbours' counts and shares take in part of that weight."], "caution": "The crystal's structure or ground state is in some doubt; see the notes after the results.", "structure": {"cell": {"a": 18.805, "b": 3.575, "c": 9.962}, "sites": [["Zr", "4c", 0.0139, 0.25, 0.1203], ["Zr", "4c", 0.1117, 0.25, 0.8413], ["Zr", "4c", 0.1569, 0.25, 0.5361], ["Zr", "4c", 0.265, 0.25, 0.2606], ["Zr", "4c", 0.3469, 0.25, 0.5925], ["Zr", "4c", 0.4689, 0.25, 0.882], ["S", "4c", 0.1266, 0.25, 0.2833], ["S", "4c", 0.2406, 0.25, 0.9754], ["S", "4c", 0.4255, 0.25, 0.1576]], "relaxed_in": "r²SCAN", "starting_structure": "a guess, made by putting other elements into another crystal's structure, and relaxing or resizing it with learned potentials"}, "values": {"filled_shells": {"Zr 4d": {"electrons_per_atom": 3.2, "centre_eV": -2.1, "lower_mark_eV": -7.0, "upper_mark_eV": -0.4}, "S 3p": {"electrons_per_atom": 4.4, "centre_eV": -5.92, "lower_mark_eV": -7.0, "upper_mark_eV": -4.5}}, "states_at_the_fermi_level_per_eV_per_atom": 0.59, "mean_states_per_eV_per_atom_in_ranges_from_the_fermi_level": {"−1.5 to 0 eV": 0.77, "−0.3 to 0 eV": 0.63, "0 to 0.3 eV": 0.51, "0 to 1.5 eV": 0.61}, "shares_at_the_fermi_level_percent": {"Zr 4d": 87, "S 3p": 3, "the rest": 10}, "states_at_the_fermi_level_per_eV_per_atom_of_its_element": {"Zr 4d": 0.76, "S 3p": 0.057}}, "ground_state": {"method": "r²SCAN", "program": "our DFT code", "energy_above_hull_meV_per_atom": 34, "magnetic_order": "none"}, "notes_on_the_results": {"notes": ["Within 1.5 eV of the Fermi level the density of states, per eV and atom and averaged over about 0.1 eV, is highest (1.06) at the lower end of that range. Within 1.5 eV of the Fermi level it is lowest (0.44) at +0.30 eV.", "The remaining notes are on the crystal's structure and ground state.", "The crystal lies 34 meV per atom above another structure of this formula, one from the Materials Project in space group Pnnm."]}, "run_times": {"this_property": ["Our DFT code, r²SCAN single point with density of states (36 atoms, 120 k-points, 504-point k-mesh for the density of states): 5.5 min on 16 vCPUs (Intel Xeon)."]}}